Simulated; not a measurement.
{"film": "amorphous Ga–Zn oxide (Ga:Zn = 1:1)", "defect": "one added H", "method": "Plane-wave PAW DFT in VASP 6.6.1, with the potentials In_d, Ga_d_GW, Zn, O and H, at 450 eV, in a periodic amorphous cell of about 72 metal atoms, made self-consistent at the one k-point (¼, ¼, ¼). Each run begins with a rough one in PBEsol, which in a charged cell gives a BRMIX warning, as it starts from neutral atoms. Every run is a single point at a structure that r²SCAN relaxed in our DFT code, in a cell that a learned potential had quenched. A defect's structure is a minimum from a search about one site. It needn't be the lowest there, nor its charge the stable one. The cell has one defect for about 100 O, and a uniform background cancels any charge. Its O are matched to the perfect film's by the least movement, which also names any vacant site, and a distance from the defect is from the nearest of that site and its H. r²SCAN and LAK are meta-GGAs, and HSE06 is a screened hybrid. A shift is a core electron's binding energy, as XPS sees it, less its element's mean in the perfect cell. An initial-state shift has no hole, and is that of the depth of r²SCAN's 1s level, for the metals too. A shift with the hole comes from the cost in total energy of taking an electron from one atom's O 1s, In 3d, Ga 2p or Zn 2p shell and out of the cell, while the valence electrons relax, without spin, and the atoms and the other core electrons are held. That cost less the 1s level's depth is set against its mean over eight O, or two atoms of that metal, drawn at random from the perfect cell, and the difference is added to the initial-state shift. A defect's cell is aligned with the perfect one on the levels of the half of the atoms that lie furthest from the defect. The atoms described are any hydroxyl's O, the nearest metal to any H on metal and, where electrons are trapped, the nearby metal or pair of metals whose spheres gain most s electrons in r²SCAN. Beside an H, those must also match the metals that hold the electrons in our DFT code. If that leaves no O or no metal, the most changed one is added, which is that within 4 Å whose 1s level the defect moves most, up or down. In, Ga and Zn count as bonded to O within 2.65, 2.35 and 2.5 Å, and to H within 2.45, 2.2 and 2.25, and H to O within 1.3.", "film's_making": "The film is modelled by 8 cubic, periodic and stoichiometric cells of 162 atoms, with no surface and no hydrogen of their own. A learned potential cooled each from a melt, at 10 K/ps from 1,900 to 700 K, at no pressure. r²SCAN relaxed the cells to zero pressure, though a cube keeps a shear stress of about 1 GPa, and aged them: it put a vacancy (neutral, and +2) or a proton at each O, or a hydride beside each metal atom, relaxed, undid that and relaxed again, and kept any form that was over 0.04 eV lower with no O–O or metal–metal bond. A wider search can still find lower ones. A sputtered or ALD film isn't made so, and its structure may differ.", "known_errors": "An initial-state shift can have the wrong sign beside a defect: in our first 450 or so defects, r²SCAN's hole added 0.4 to 1.0 eV at a hydroxyl, and took 0.3 to 1.0 eV from a metal with trapped electrons, 0.2 ± 0.1 from a hydride's metal and 0.1 ± 0.2 from an O beside a vacancy. Beside a charged defect that was alone, with no free carriers, the shifts would be roughly 0.2 eV higher for each positive charge and lower for each negative one, which can be 100% of them, and that isn't added. The few drawn atoms leave the zero of the shifts with a hole unsure by about 0.04 eV, or 8% of a shift of 0.5 eV. In five defects' cells, a cutoff of 600 eV or four k-points moved r²SCAN's shifts by at most 0.01 eV, or 2% of their mean size. Between gases, such shifts were within about 5% of those of PySCF with all electrons, though each metal had only two or three gases. No larger cell was tried, and no second code has repeated a film.", "lab_check": "Against hydroxyls' measured O 1s shifts in eight crystalline hydroxides and oxyhydroxides, r²SCAN's were 14% (0.16 eV) off on average, mostly too small, which passes our bar of 25%. LAK's and HSE06's were 12% off. In amorphous InGaZnO₄, ZnGa₂O₄ and ZnAl₂O₄, seven separations of O 1s from a metal's line, less the same in that metal's own oxide, were 92% (0.23 eV) off in r²SCAN, which misses that bar, though the sources themselves scatter by 0.1 to 0.3 eV. The shifts of metal–metal bonds in GaSe and InSe had the right sign and were 33% too small, but are too few for a test. No shift at a vacancy or a hydride was checked.", "series": "XPS shifts: added H atoms in amorphous Ga–Zn oxide (Ga:Zn = 1:1)", "cell": {"name": "cell 7, site 82", "atoms_with_no_defect": "Ga36 Zn36 O90", "side_Å": 12.69, "film's_density_g/cm³": 5.17}, "charge": "+1", "hydrogen_is": "a hydroxyl", "atoms_within_4_Å_of_the_defect_or_described_below,_by_their_numbers_in_this_cell,_xyz_in_Å": "H 162: 0.00 0.00 0.00; O 145: 0.55 0.82 0.02; O 79: -0.92 -1.44 0.34; Ga 26: 0.64 1.63 -1.65; Zn 71: 0.56 1.43 1.89; Ga 18: -1.90 -1.41 -1.23; O 123: -1.45 0.07 -2.26; Ga 7: 0.44 -2.52 0.90; O 132: 1.81 -2.10 -0.27; Zn 69: -2.13 -0.84 1.83; O 125: -1.27 0.68 2.64; O 74: 1.11 0.41 -2.93; O 134: -3.31 -0.40 0.29; O 131: -0.82 2.77 -1.68; O 157: -0.58 -2.37 -2.36; Ga 2: 3.27 -1.00 0.05; O 151: 3.32 0.82 0.54; Ga 8: -0.13 -0.89 -3.43; O 85: -0.31 3.23 1.62; O 77: 1.88 0.60 3.08; O 75: 0.86 -2.40 2.66; Ga 21: -2.16 1.76 -2.47; Zn 57: 1.45 -2.89 -1.97; O 144: 2.12 2.75 -1.76; Zn 65: -2.16 2.43 2.23", "about_this_form": ["The film doesn't go back once this defect is undone, so its changes include a lasting rearrangement."], "atoms": [{"line": "O 1s of atom 145", "is": "a hydroxyl's O", "neighbours_(and_how_many_O_each_metal_has)": "Ga at 1.86 Å (4 O), Zn at 1.97 Å (4 O); H at 0.986 Å", "from_the_defect_Å": 0.99, "in_the_perfect_film": "Ga at 1.83 Å (4 O), Zn at 1.93 Å (4 O), Ga at 2.04 Å (5 O)", "moved_from_there_Å": 0.95, "initial-state_shift_in_r²SCAN_eV": 0.57, "of_which_the_change_from_the_perfect_film_eV": 0.86, "shift_with_the_hole_eV": {"r²SCAN": 1.33, "LAK": 1.48, "HSE06": 1.35}}, {"line": "Ga 2p of atom 26", "is": "the most changed metal within 4 Å", "neighbours": "O at 1.83, 1.86, 1.86 and 1.87 Å; nearest metal Ga at 2.91 Å", "from_the_defect_Å": 2.4, "in_the_perfect_film": "O at 1.83, 1.84, 1.85 and 1.87 Å; nearest metal Ga at 2.79 Å", "moved_from_there_Å": 0.13, "initial-state_shift_in_r²SCAN_eV": 0.45, "of_which_the_change_from_the_perfect_film_eV": 0.4, "shift_with_the_hole_eV": {"r²SCAN": 0.5, "LAK": 0.53, "HSE06": 0.52}}], "other_atoms_within_4_Å": {"columns": "the atom (and its neighbours), its distance from the defect in Å, its initial-state shift in r²SCAN, and the change in that from the perfect film, in eV", "rows": ["O 79 (Ga2Zn) 1.75 0.16 0.29", "Zn 71 (4 O) 2.44 0.35 0.04", "Ga 18 (5 O, was 4 O) 2.67 0.21 0.17", "O 123 (Ga3) 2.68 0.08 0.03", "Ga 7 (4 O) 2.71 0.05 0.12", "O 132 (Ga2Zn) 2.78 0.47 0.08", "Zn 69 (4 O) 2.93 -0.21 0.09", "O 125 (GaZn3) 3.00 0.33 -0.09", "O 74 (Ga2Zn) 3.16 0.25 0.07", "O 134 (Ga2Zn2, was GaZn2) 3.35 0.01 0.17", "O 131 (Ga2Zn2) 3.35 0.69 -0.01", "O 157 (Ga2Zn2) 3.39 0.08 0.04", "Ga 2 (4 O) 3.42 0.00 0.04", "O 151 (Ga2Zn, was Ga2Zn2) 3.46 -0.01 0.37", "Ga 8 (5 O) 3.54 0.23 0.03", "O 85 (GaZn3) 3.63 0.35 0.04", "O 77 (GaZn3) 3.66 0.27 0.03", "O 75 (Ga2Zn) 3.69 -0.12 0.08", "Ga 21 (4 O) 3.72 0.16 0.04", "Zn 57 (4 O) 3.79 0.42 0.01", "O 144 (Ga3) 3.90 0.66 0.75", "Zn 65 (4 O) 3.94 -0.15 0.02"]}, "initial-state_shifts_in_r²SCAN_of_the_cell's_89_O_other_than_a_hydroxyl's": {"mean_change_from_the_perfect_film_of_the_13_within_4_Å_eV": 0.14, "greatest_eV": {"here": 0.8, "at_the_same_sites_in_the_perfect_film": 0.78}, "number_over_+0.8_eV": {"here": 1, "at_the_same_sites_in_the_perfect_film": 0}}, "rough_addition_to_the_shifts_beside_the_defect_if_it_were_alone,_with_no_background_or_free_carriers,_as_a_point_charge_in_the_film's_calculated_static_permittivity_eV": 0.24, "mean_seconds_for_one_hole_on_16_vCPUs,_with_the_last_two_starting_from_r²SCAN's_orbitals": {"the start in PBEsol": 266, "r²SCAN": 319, "LAK": 319, "HSE06": 2963}, "run_times": ["r²SCAN ground state, with core levels and field gradients, in VASP, 2 runs (162 to 163 atoms): 645 s each on 16 vCPUs (AMD EPYC).", "single points with a core hole in r²SCAN, then LAK, then HSE06, in VASP, 2 runs (163 atoms): 3,098 to 4,638 s each on 16 vCPUs (AMD EPYC).", "LAK ground state, with core levels and field gradients, in VASP (163 atoms): 631 s on 16 vCPUs (AMD EPYC).", "HSE06 ground state, with core levels and field gradients, in VASP (163 atoms): 4,031 s on 16 vCPUs (AMD EPYC)."]}